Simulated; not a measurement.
{"formula": "PbSe", "space_group": "Pm-3m", "property": "surface energy and work function", "of": {"face": "(1 1 0)", "termination": "PbSe, with PbSe at 2.64 Å beneath it as cut"}, "method": {"name": "r²SCAN+rVV10 on a slab", "program": "dft", "known_error": "In our r²SCAN tests, work functions were 0.2 eV too low on average and up to 0.7 (37 faces of 16 crystals), and five elements' mean surface energies within 21% of measurement; compounds' are untested."}, "notes": ["The surface stress is rough: in our test on one face of a metal, it went from 0.8 to 1.9 N/m with the mesh and the thickness.", "The cut breaks 20.2 Pb–Se (3.24 Å) bonds per nm², besides 10.1 Pb–Pb (3.74 Å) contacts, for the two new faces together.", "The slab is bare and stoichiometric. A learned potential (PET-OMat) chose its cut and starting positions, from which r²SCAN+rVV10 relaxed it, with its middle held. A reconstruction may have been missed, and no other thickness was tried.", "The values leave out spin–orbit coupling."], "caution": "Some of these results are doubtful; see the notes after them.", "values": {"surface_energy_J_per_m2": null, "work_function_eV": 4.57, "tensile_surface_stress_averaged_over_directions_N_per_m": 0.5, "outer_atoms_move_out_from_slab_middle_A": {"Pb": 0.01, "Se": 0.04}}, "structure": {"cell": {"a": 3.739}, "sites": [["Pb", "1a", 0, 0, 0], ["Se", "1b", 0.5, 0.5, 0.5]], "relaxed_in": "r²SCAN+rVV10", "starting_structure": "a calculated one from the Materials Project", "slab": {"atoms": 12, "thickness_A": 15.9, "surface_cell": {"a": 3.74, "b": 5.29, "gamma": 90.0}}}, "ground_state": {"method": "r²SCAN+rVV10", "program": "dft", "energy_above_hull_meV_per_atom": 238, "magnetic_order": "none"}, "notes_on_the_results": {"notes": ["Relaxed in a learned potential, the crystal would itself distort in this face's cell. That may have lowered the surface energy by up to 0.13 J/m², so it isn't given as a value. The slab's free planes may have distorted too, so its other values are less sure.", "The atoms of so soft a crystal can stay where the learned potential left them, with forces under the limit, so the outer atoms' moves are unsure.", "The remaining notes are on the crystal's structure and ground state.", "The crystal lies 238 meV per atom above another structure of this formula, a measured one (COD 9011360) in space group Fm-3m.", "Spin–orbit coupling takes the ground state's density of states at the Fermi level from 0.31 to 0.41 per eV per atom."]}, "run_times": {"this_property": ["The learned potential PET-OMat, first guess at the structure, which DFT may not use (2 atoms): 11 s on 4 vCPUs (AMD EPYC).", "The learned potential PET-OMat, screening and relaxations of candidate slabs, 3 runs (at most 112 atoms): from 26 s (1 face) to 1.9 min (7 faces) on 16 vCPUs (AMD EPYC), summing to 3.0 min.", "r²SCAN+rVV10 relaxation in a fixed cell, 4 runs (cell with vacuum): from 14 s (16 atoms, 49 k-points, 4 steps) to 34 s (20 atoms, 42 k-points, 6 steps) on 16 vCPUs (AMD EPYC), summing to 82 s.", "r²SCAN+rVV10 single point, 4 runs (cell with vacuum): from 13 s (16 atoms, 121 k-points) to 21 s (20 atoms, 99 k-points) on 16 vCPUs (AMD EPYC), summing to 62 s.", "r²SCAN+rVV10 single point, 3 runs: from 17 s (4 atoms, 2,178 k-points) to 49 s (2 atoms, 4,257 k-points) on 4 vCPUs (AMD EPYC), summing to 97 s.", "r²SCAN+rVV10 single point with band energies (20 atoms, 99 k-points, bands at 22 k-points, cell with vacuum): 44 s on 16 vCPUs (AMD EPYC).", "Together these used 1.8 vCPU-hours.", "These runs were for 4 cuts of its faces together."]}}